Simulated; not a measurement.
{"material": "amorphous Ge₃₉Sb₂₅S₂₁Se₁₅", "family": "selector and phase-change alloys", "design": {"base": "Ge", "second": "Se", "second_percent": 15, "third": "S", "third_percent": 21, "fourth": "Sb", "fourth_percent": 25}, "nominal_atomic_percent": {"Ge": 39.0, "S": 21.0, "Sb": 25.0, "Se": 15.0}, "method": "One cell of this glass, which learned potentials quenched from the melt and DFT then relaxed. One cell's values scatter about the glass's. The melts were cooled under a load, which was chosen to bring six trial glasses near their measured densities. So fast a quench leaves more disorder than a real glass has, and the composition may really crystallise or unmix. VASP then calculated the cells in r²SCAN+rVV10 at one k-point, without spin. A cell counts as relaxed if no force is over 0.15 eV/Å. A learned potential proposes how the ions follow a strain or a field, and directions in which it slides are pinned. That can leave one cell's modulus a fifth too high. The moduli are Voigt's averages, an upper bound. Neighbours are counted within 0.4 Å of the sum of their covalent radii but not across four-membered rings, and their means are over the atoms. The mean bond length averages each kind of bond's median. The formation energy is from the elements' crystals and molecules, whose runs had their own cutoff and k-meshes, with no correction. The electrons' responses are plain r²SCAN's. The spectrum is of independent electrons on a finer mesh, with the empty bands raised by HSE06's shift. Tauc's line is fitted where α is 100,000 to 400,000 per cm. The index is at 1550 nm, from that spectrum alone. The index leaves out the defects' absorption, below the Tauc gap or under 0.25 eV in r²SCAN. A nearly gapless cell's index can be a fifth from the others'.", "check_against_measurements": {"summary": "Against measurements on chalcogenide films and glasses, this method's mean error, and its root-mean-square error in a change, were: density 3% low and 4% (32 cases, and 1 with no value); Young's modulus 14% low and 20% (32 cases); index 7% high and 11% (18 cases); dielectric constant κ 4% high and 24% (8 cases, and 2 with no value); Tauc gap 22% low and 29% (27 cases). Over amorphous materials of all sorts, they were 1% high and 2% for 50 bond lengths, and 1% high and 13% for 53 coordination numbers. Between like materials the Tauc gap did no better than predicting no change. There were too few cases to judge dielectric constant κ. No formation energy or thermal conductivity was compared.", "properties": {"density": {"bar": "met", "least_change_taken_as_resolved": "10%"}, "Young's modulus": {"bar": "missed, with an error in a change of 20%, against a bar of 13% and 44% for predicting no change", "least_change_taken_as_resolved": "22%"}, "refractive index": {"bar": "missed, with an error in a change of 11%, against a bar of 3.5% and 22% for predicting no change", "least_change_taken_as_resolved": "13%"}, "mean bond length": {"bar": "missed, with an error in a change of 2.7% among films, against a bar of 2% and 22% for predicting no change", "least_change_taken_as_resolved": "4%"}, "mean coordination number": {"bar": "missed, with an error in a change of 13% (15% among films), against a bar of 10% and 69% for predicting no change", "least_change_taken_as_resolved": "17%"}}, "failed": {"Tauc gap, between like materials": "an error in a change of 29%, against a bar of 9% and 24% for predicting no change"}}, "atoms_in_the_cell": {"Ge": 40, "S": 21, "Sb": 26, "Se": 15}, "density_g_per_cm3": 4.791, "youngs_modulus_gpa": 35.613, "mean_coordination": 3.039, "mean_bond_length_angstrom": 2.532, "formation_energy_ev_per_atom": -0.036, "refractive_index": 4.213, "tauc_gap_ev": 0.584, "bulk_modulus_gpa": 24.524, "shear_modulus_gpa": 14.155, "hse06_gap_between_levels_at_gamma_ev": 0.66, "failures": ["It gave no response to a field. Its ε∞ was very uneven or far too large, as a level in the gap can make it, and is left out."], "structure_from_the_learned_potential": {"cubic_cell_side_angstrom": 14.015, "positions_angstrom": {"Ge": [[8.668, 5.853, 2.364], [9.014, 1.144, 9.28], [0.586, 9.161, 5.057], [1.803, 4.928, 13.651], [3.926, 13.226, 11.285], [2.009, 8.299, 9.508], [0.36, 6.824, 0.397], [7.558, 7.395, 0.711], [6.723, 4.016, 10.061], [13.945, 2.599, 2.875], [11.817, 6.407, 0.34], [11.75, 0.014, 7.668], [13.746, 0.615, 4.361], [2.637, 13.807, 9.274], [1.223, 13.682, 6.103], [3.369, 4.901, 3.019], [11.477, 2.973, 2.374], [8.592, 3.277, 13.45], [1.057, 7.752, 7.089], [4.949, 4.146, 11.736], [3.393, 13.785, 2.683], [9.852, 1.164, 12.906], [3.138, 3.445, 1.071], [10.228, 4.515, 0.866], [9.705, 1.985, 4.952], [11.471, 7.651, 2.497], [3.037, 4.403, 8.972], [5.383, 4.891, 8.163], [8.737, 6.998, 12.57], [7.541, 9.905, 0.769], [2.944, 12.44, 4.791], [10.783, 10.247, 12.208], [5.385, 6.253, 0.357], [13.065, 3.824, 6.182], [4.897, 10.678, 9.021], [11.21, 12.872, 0.743], [3.615, 9.887, 12.603], [4.4, 8.6, 10.471], [5.511, 5.057, 4.356], [5.278, 12.366, 5.783]], "S": [[8.852, 13.338, 13.844], [8.742, 9.414, 4.509], [11.898, 1.04, 14.01], [9.737, 3.013, 8.26], [6.542, 12.521, 3.878], [11.661, 0.57, 5.426], [3.495, 2.834, 10.595], [2.49, 11.85, 12.275], [10.449, 0.433, 10.856], [7.764, 8.576, 11.236], [11.304, 9.784, 1.815], [2.688, 6.361, 6.313], [9.957, 1.359, 2.713], [6.1, 0.204, 6.773], [7.227, 4.221, 3.127], [4.34, 1.647, 3.764], [5.65, 3.786, 6.242], [5.8, 7.066, 8.271], [0.363, 9.039, 10.833], [0.52, 0.092, 9.921], [10.963, 7.739, 12.621]], "Sb": [[12.274, 6.677, 9.62], [1.617, 1.294, 1.244], [1.021, 9.285, 13.331], [0.043, 7.306, 3.087], [0.304, 0.574, 12.431], [5.47, 13.333, 1.022], [12.054, 4.158, 11.14], [6.6, 0.951, 4.474], [8.279, 11.137, 12.47], [0.745, 3.348, 11.731], [9.038, 4.691, 11.206], [8.938, 8.977, 9.042], [5.702, 3.509, 0.193], [4.454, 8.143, 6.422], [2.855, 9.943, 3.96], [3.126, 1.305, 7.103], [1.602, 11.272, 1.763], [9.735, 7.137, 4.473], [3.68, 6.387, 12.318], [9.255, 10.91, 2.67], [12.493, 10.763, 5.2], [0.948, 4.764, 4.217], [4.914, 10.502, 0.958], [13.621, 12.063, 7.583], [12.129, 2.638, 8.607], [13.255, 12.385, 2.938]], "Se": [[12.448, 11.752, 12.862], [6.362, 10.632, 7.047], [11.036, 4.17, 4.585], [9.414, 13.387, 7.751], [4.515, 0.714, 12.995], [2.785, 11.578, 8.244], [11.103, 10.139, 9.828], [13.053, 6.287, 7.066], [3.669, 7.015, 1.937], [6.815, 1.607, 10.012], [9.817, 6.604, 8.614], [6.148, 7.314, 4.647], [5.94, 12.316, 10.428], [1.436, 3.181, 7.742], [1.529, 5.942, 10.026]]}}, "structure_relaxed_by_dft": {"cubic_cell_side_angstrom": 14.007, "positions_angstrom": {"Ge": [[8.671, 5.827, 2.487], [8.919, 1.21, 9.298], [0.497, 9.198, 5.264], [1.631, 4.968, 13.652], [4.364, 13.179, 11.081], [2.146, 8.222, 9.329], [0.211, 6.952, 0.105], [7.43, 7.276, 0.838], [6.602, 3.997, 10.23], [13.814, 2.43, 3.032], [11.77, 6.398, 0.345], [11.669, 14.0, 7.863], [13.481, 0.421, 4.451], [3.102, 0.037, 9.08], [1.163, 13.774, 6.148], [3.138, 4.774, 3.221], [11.535, 2.744, 1.969], [8.393, 3.177, 13.757], [1.168, 7.685, 7.07], [4.784, 4.035, 11.897], [3.512, 13.92, 2.756], [9.82, 1.177, 13.078], [2.879, 3.446, 1.15], [10.179, 4.533, 0.928], [9.717, 2.293, 4.914], [11.506, 7.86, 2.373], [2.98, 4.503, 8.946], [5.391, 4.97, 8.266], [8.473, 6.893, 12.61], [7.357, 9.777, 0.741], [2.826, 12.547, 4.728], [11.204, 9.904, 12.514], [5.247, 6.071, 0.539], [13.181, 4.128, 6.027], [4.99, 10.563, 9.008], [12.182, 13.392, 0.488], [3.426, 9.787, 12.468], [4.437, 8.482, 10.45], [5.455, 4.987, 4.45], [4.998, 12.221, 5.891]], "S": [[9.827, 13.121, 0.076], [8.695, 9.426, 4.484], [11.975, 1.716, 13.869], [9.675, 3.022, 8.192], [6.361, 12.238, 3.899], [11.517, 0.636, 5.643], [3.303, 2.862, 10.597], [2.696, 11.804, 11.666], [10.264, 0.508, 10.956], [7.694, 8.659, 11.328], [10.958, 9.874, 1.513], [2.759, 6.226, 6.315], [9.992, 1.347, 2.774], [5.922, 0.074, 6.784], [7.236, 4.175, 3.234], [4.749, 1.635, 3.637], [5.871, 3.834, 6.396], [5.882, 7.126, 8.162], [0.444, 9.369, 10.253], [0.984, 0.328, 9.772], [10.732, 7.503, 12.573]], "Sb": [[12.237, 6.713, 9.801], [1.523, 1.159, 1.407], [0.642, 9.348, 12.726], [0.146, 7.995, 2.778], [1.182, 0.322, 12.286], [5.442, 13.023, 1.066], [12.041, 4.009, 11.001], [6.812, 0.58, 4.528], [8.6, 10.828, 12.57], [0.727, 3.299, 11.789], [8.895, 4.512, 11.461], [8.983, 8.951, 9.08], [5.437, 3.321, 0.398], [4.434, 8.118, 6.329], [2.67, 10.068, 3.972], [3.127, 1.553, 6.808], [0.736, 10.811, 1.977], [9.887, 7.236, 4.45], [3.658, 6.368, 12.434], [8.959, 10.951, 2.616], [12.384, 10.636, 5.888], [0.512, 4.925, 3.739], [4.665, 10.25, 0.874], [13.716, 12.216, 7.893], [12.102, 2.646, 8.46], [12.556, 12.108, 3.376]], "Se": [[13.059, 12.884, 12.233], [6.308, 10.455, 6.931], [11.145, 4.368, 4.542], [9.328, 13.315, 7.933], [4.893, 0.519, 12.954], [3.107, 11.761, 8.063], [11.128, 9.991, 9.935], [13.046, 6.46, 7.212], [3.51, 6.859, 2.079], [6.655, 1.621, 9.842], [9.791, 6.526, 8.792], [6.121, 7.274, 4.555], [6.31, 12.122, 10.271], [1.388, 3.275, 7.698], [1.501, 5.981, 10.142]]}}, "run_times": ["melt and quench on a learned NEP in LAMMPS, and an anneal on PET-MAD-S 1.6, 6 runs (98 to 102 atoms): 1,167 to 1,665 s each on 4 vCPUs (AMD EPYC).", "r²SCAN+rVV10 relaxation in VASP, 6 runs (98 to 102 atoms): 914 to 2,158 s each on 16 vCPUs (AMD EPYC).", "r²SCAN response to a field in VASP, 2 runs (98 to 102 atoms): 2,520 to 5,733 s each on 16 vCPUs (AMD EPYC).", "r²SCAN+rVV10 force constants in VASP, 2 runs (98 to 102 atoms): 490 to 626 s each on 16 vCPUs (AMD EPYC).", "r²SCAN+rVV10 elastic constants in VASP, 6 runs (98 to 102 atoms): 631 to 1,613 s each on 16 vCPUs (AMD EPYC, Intel Xeon).", "HSE06 levels in VASP, 4 runs (98 to 102 atoms): 174 to 224 s each on 16 vCPUs (AMD EPYC, Intel Xeon).", "r²SCAN optical spectrum in VASP, 4 runs (98 to 102 atoms): 306 to 1,028 s each on 16 vCPUs (AMD EPYC, Intel Xeon).", "r²SCAN response to a field in VASP, with no result, 2 runs: 101 to 136 s each on 16 vCPUs (AMD EPYC)."]}